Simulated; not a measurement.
{"formula": "InSn4Te5", "space_group": "Immm", "property": "orbital make-up of the electronic states", "method": {"name": "r²SCAN+rVV10, with Löwdin's projections of the states", "program": "our DFT code", "known_error": "In our tests on 61 crystals, our DFT code and VASP agreed within 0.05 eV on a centre and 1 point on a share nine times in ten, but another choice of orbitals often changes a share by 10 to 60% of itself, and typically moves a centre by 0.1 eV, or by 0.3 for an early metal's d and 0.7 for a metal's p."}, "notes": ["Our DFT code projects the states on free atoms' orbitals, made orthogonal by Löwdin's method, and our own script averages over energy, so counts and shares are approximate.", "A shell's centre is the mean energy of the middle 80% of its filled states, over all its element's atoms, and its marks are the means around their 10% and 90% points. Its count includes its share of the bonds, so a formally empty shell has one too.", "Energies are from the Fermi level, and states are counted down to −17 eV. A shell may have gaps between its marks, so its centre is a mean and needn't be a level. Weight in a distant band can pull a mark far out, and the centre too.", "Densities of states are of both spins, and are converged to about 5%, except beside narrow peaks and in dips. Those at the Fermi level are averaged over about 0.1 eV, so beside a steep edge they take in its tail.", "The rest of the states lies in shells that aren't named, such as most elements' outer s, or in no orbital, as between the atoms.", "These states are calculated without spin–orbit coupling, which would split In 5p, Sn 5p and Te 5p."], "structure": {"cell": {"a": 4.443, "b": 6.28, "c": 22.412}, "sites": [["In", "2a", 0, 0, 0], ["Sn", "4i", 0, 0, 0.1986], ["Sn", "4i", 0, 0, 0.3996], ["Te", "2d", 0.5, 0, 0.5], ["Te", "4j", 0.5, 0, 0.0993], ["Te", "4j", 0.5, 0, 0.2996]], "relaxed_in": "r²SCAN+rVV10", "starting_structure": "a calculated one from the Alexandria database"}, "values": {"filled_shells": {"In 5s": {"electrons_per_atom": 1.5, "centre_eV": -4.51, "lower_mark_eV": -8.1, "upper_mark_eV": -0.4}, "In 5p": {"electrons_per_atom": 1.5, "centre_eV": null, "lower_mark_eV": null, "upper_mark_eV": -1.3}, "Sn 5s": {"electrons_per_atom": 1.9, "centre_eV": -6.39, "lower_mark_eV": -9.4, "upper_mark_eV": -1.1}, "Sn 5p": {"electrons_per_atom": 2.0, "centre_eV": null, "lower_mark_eV": null, "upper_mark_eV": -1.3}, "Te 5s": {"electrons_per_atom": 1.8, "centre_eV": -11.53, "lower_mark_eV": -12.4, "upper_mark_eV": -7.7}, "Te 5p": {"electrons_per_atom": 4.3, "centre_eV": -3.07, "lower_mark_eV": -6.5, "upper_mark_eV": -1.0}}, "states_at_the_fermi_level_per_eV_per_atom": 0.25, "mean_states_per_eV_per_atom_in_ranges_from_the_fermi_level": {"−1.5 to 0 eV": 0.4, "−0.3 to 0 eV": 0.25, "0 to 0.3 eV": 0.26, "0 to 1.5 eV": 0.34}, "shares_at_the_fermi_level_percent": {"Te 5p": 40, "In 5s": 21, "Sn 5p": 20, "Sn 5s": 7, "In 5p": 4, "Te 5s": 4, "the rest": 3}, "states_at_the_fermi_level_per_eV_per_atom_of_its_element": {"In 5s": 0.53, "In 5p": 0.11, "Sn 5s": 0.046, "Sn 5p": 0.13, "Te 5s": 0.018, "Te 5p": 0.2}}, "ground_state": {"method": "r²SCAN+rVV10", "program": "our DFT code", "energy_above_hull_meV_per_atom": 17, "magnetic_order": "none"}, "notes_on_the_results": {"notes": ["Part of In 5p lies far down, among the s bands, which pull its lower mark down to −11.9 eV, and can pull its centre too, which comes out at −4.84 eV, so neither is given as a value.", "Part of Sn 5p lies far down, among the s bands, which pull its lower mark down to −10.8 eV, and can pull its centre too, which comes out at −3.94 eV, so neither is given as a value.", "Within 1.5 eV of the Fermi level the density of states, per eV and atom and averaged over about 0.1 eV, is highest (0.77) at +1.15 eV. Within 1.5 eV of the Fermi level it is lowest (0.016) at +0.60 eV."]}, "run_times": {"this_property": ["Our DFT code, r²SCAN+rVV10 single point with density of states (10 atoms, 8×8×8 k-mesh, 15×15×15 k-mesh for the density of states): 91 s on 16 vCPUs (AMD EPYC)."]}}